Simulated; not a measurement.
{"step": "AlHCl2* → AlHCl* + Cl*", "face": "Ni(111)", "about": "Part of a network of reactions for the thermal atomic layer deposition of Ni on itself. The slab was cut from the crystal at rev-vdW-DF2's lattice (a = 3.497 Å), and is 6.1 Å thick, with its lowest 50% of atoms held. It's a magnet in rev-vdW-DF2, with up to 0.7 μB on an atom, and the learned potentials that proposed its structures take no spin. In rev-vdW-DF2's tests of this slab with Cl, CO and an adatom, a finer k-mesh than the energies' moved an energy of adsorption by up to 0.01 eV (0.8%), a wider cell (where the site was the same) by 0.007 eV (0.4%), and more held layers by 0.01 eV (0.6%), where the percentages are of those energies' mean size. r²SCAN+rVV10 makes the clean slab a stronger magnet than rev-vdW-DF2 does (0.81 μB an atom against 0.65), and can stand apart on it: counted from CH₄ and H₂, it puts a C atom 0.48 eV higher, against at most 0.13 on the pure metals without spin.", "method": "Plane-wave PAW DFT in our DFT code. rev-vdW-DF2 made the structures and vibrations, from starts that learned potentials proposed, and r²SCAN+rVV10, optB88-vdW and RPBE are single points on those structures. optB88-vdW is close kin to rev-vdW-DF2, so their agreement shows little, and RPBE has no dispersion, so it binds large fragments too weakly. A star marks what is adsorbed. Each fragment is alone in its cell on a clean face, where a film that grows is crowded and rough. Energies are electronic, with no zero-point energy unless they say so. The slab is Ni64, with its lowest 32 atoms held, in a cell of 0.85 nm² by 22.5 Å, with a dipole correction. Its k-mesh is 2×2 shifted for structures and 3×3 shifted for energies, which are extrapolated from a Gaussian smearing of 0.2 eV. Each energy had a search for lower electronic states. rev-vdW-DF2's also tested for a magnet, and the other methods have spin only where it found one. Wavenumbers are with the slab held still, so by the reduced mass the stretch of a bond to one of its atoms is too low, by up to about half where that atom is much the lighter. Reactants and products are each at their lowest found, and apart, from runs that aren't among those timed here. Free molecules and solids were relaxed in rev-vdW-DF2 too, in cells and meshes of their own, and each method has one cutoff for them and the slab. Atoms count as bonded within 1.22 times the sum of their covalent radii plus 0.1 Å, and hollows of different stacking aren't told apart.", "search": "The learned potential PET-MAD began 18 scans and 40 guesses with the bonds half made, and refined the lowest, which it also tried at 24 other places. Another learned potential climbed from 32 copies of the lowest tops. DFT tried 4 of the lowest paths, and a lower one may exist. Moves between sites and conformers are taken to be faster than the step. One calculator jumped between all these structures, which is the likely cause of any warning on its trajectory's energy.", "known_errors": ["Against 15 barriers of small molecules on Ru, Rh, Ir and NiAl, derived from measurements (three are those of functionals that match molecular beams, one of them RPBE), the mean absolute error was 0.41 eV (46% of the mean size) in rev-vdW-DF2, 0.50 (55%) in r²SCAN+rVV10, 0.35 (39%) in optB88-vdW and 0.16 (18%) in RPBE. On average rev-vdW-DF2 put the 7 from the gas 0.56 eV (77%) too low, the 5 splittings on the surface 0.29 eV (31%) too low and the 3 recombinations 0.28 eV (22%) too high. In rev-vdW-DF2, 29 differences between them of over 0.2 eV (0.87 on average) were 58% off, and 86% had the right sign. So rev-vdW-DF2 missed our pass mark (0.2 eV and 25%, with differences under 50% off and 85% right in sign). RPBE met it. Trends between faces are barely tested. No measured case had a halogen, a precursor or a large ligand, or was on Mo or a silicide.", "In all 26 whole reactions that were checked against tabulated enthalpies (of metal halides, carbonyls and RuO₄), all four methods put the way from the gaseous precursor to the film too far uphill, by a mean 1.6 to 1.9 eV a molecule (47% to 57% of the mean size). Their spread doesn't show this error, and how it's shared among the steps is unknown.", "A random 162 steps were searched again on PET-MAD alone, about three times as hard and from another seed. In rev-vdW-DF2 its top was over 0.1 eV lower (about 14% of a typical barrier) in 24, and that much higher in 11. Only 10 of the lower ones were converged saddles that lead to the products, and those were at most 0.5 eV lower.", "As a test of the program alone, VASP made r²SCAN+rVV10 single points on the same structures for 1099 steps of smaller fragments without spin. Its barriers differed from our DFT code's by a mean 0.004 eV (0.6% of their mean size), and by at most 0.03."], "outcome": "The top is a saddle that was converged on DFT's forces, with a negative curvature along its mode. DFT relaxations from its two sides gave the structures before and after it. Those could stop at 0.05 eV/Å, so either may be a shelf and no true minimum. It's the highest point of a path of several stages, not all of which DFT followed. The reactants are still whole on both sides of this saddle, so it only changes how they're bound. This stage only stretches the bond past its limit, and the step then ends over a later saddle, 0.01 eV lower in rev-vdW-DF2.", "top_above_the_reactants_eV": {"rev-vdW-DF2": 0.02, "r²SCAN+rVV10": 0.01, "optB88-vdW": 0.03, "RPBE": 0.05, "range": "0.04 eV, of values near zero (0.02 eV without RPBE)"}, "top_above_the_free_molecule_eV": {"rev-vdW-DF2": -1.72, "r²SCAN+rVV10": -2.12, "optB88-vdW": -1.7, "RPBE": -0.61, "range": "1.51 eV, 98% of their mean size (0.42 eV without RPBE)", "signs": "agree"}, "reaction_energy_eV": {"rev-vdW-DF2": -0.2, "r²SCAN+rVV10": -0.18, "optB88-vdW": -0.15, "RPBE": -0.1, "range": "0.10 eV, 63% of their mean size (0.05 eV without RPBE)", "signs": "agree"}, "rates": {"about": "By transition-state theory, at kT/h over the highest in free energy of the top and the two sides, with no tunnelling, diffusion or count of equivalent paths. Where two fragments meet, a constant is per site, and is to be multiplied by both coverages. The adsorbate's atoms vibrate harmonically on a rigid slab, with imaginary modes and those under 50 cm⁻¹ raised to that, which understates the entropy of what is loosely bound.", "°C": [200, 300, 400], "forward": {"rev-vdW-DF2_zero_point_change_to_the_top_eV": -0.01, "rev-vdW-DF2_prefactor_over_the_top_at_300_°C_per_s": "1.9e+12", "log10_rate_constant_per_s": {"rev-vdW-DF2": [12.2, 12.2, 12.2], "r²SCAN+rVV10": [12.3, 12.3, 12.3], "optB88-vdW": [12.0, 12.1, 12.1], "RPBE": [11.8, 11.9, 12.0], "range": [0.5, 0.4, 0.3], "range_without_RPBE": [0.3, 0.2, 0.2]}}, "backward": {"rev-vdW-DF2_zero_point_change_to_the_top_eV": 0.0, "rev-vdW-DF2_prefactor_over_the_top_at_300_°C_per_s": "3.1e+12", "log10_rate_constant_per_s": {"rev-vdW-DF2": [10.2, 10.6, 10.9], "r²SCAN+rVV10": [10.5, 10.9, 11.1], "optB88-vdW": [10.6, 10.9, 11.2], "RPBE": [10.9, 11.1, 11.3], "range": [0.7, 0.5, 0.4], "range_without_RPBE": [0.4, 0.3, 0.3]}}, "from_the_gas": {"about": "Of an ideal gas that is trapped at every collision, and then either leaves or takes this step, on 15 sites a nm².", "collisions_per_site_and_s_at_10_Pa": [8100.0, 7400.0, 6800.0], "log10_chance_per_collision": {"rev-vdW-DF2": [0.0, 0.0, 0.0], "r²SCAN+rVV10": [0.0, 0.0, 0.0], "optB88-vdW": [0.0, 0.0, 0.0], "RPBE": [0.0, -0.1, -0.2], "range": [0.0, 0.1, 0.2], "range_without_RPBE": [0.0, 0.0, 0.0]}}}, "in_rev-vdW-DF2": {"apart": {"AlHCl2*": "Al to 3 Ni; Cl to 1 Ni (×2)", "AlHCl*": "Al to 4 Ni; Cl to 1 Ni", "Cl*": "Cl to 3 Ni"}, "along_the_path": {"before": {"eV_against_the_top_on_the_structures_mesh": -0.01, "parting_Al1–Cl3_Å": 2.29, "bonded": "Al to 3 Ni; Cl to 1 Ni (×2)"}, "top": {"eV_against_the_top_on_the_structures_mesh": 0.0, "parting_Al1–Cl3_Å": 2.39, "bonded": "Al to 3 Ni; Cl to 1 Ni (×2)"}, "after": {"eV_against_the_top_on_the_structures_mesh": -0.05, "parting_Al1–Cl3_Å": 2.92, "bonded": "Al to 3 Ni; Cl to 1 Ni; Cl to 3 Ni"}}, "at_the_top": {"bonds_to_the_slab_Å": {"Al1–Ni(s)": [2.38, 2.51, 2.78], "Cl2–Ni(s)": [2.33], "Cl3–Ni(s)": [2.33]}, "own_bonds_Å": {"Al1–Cl2": 2.26, "Al1–Cl3": 2.39, "Al1–H4": 1.58}, "bader_charge_e": 0.13, "bader_charges_e": {"Al1": 2.11, "Cl2": -0.69, "Cl3": -0.64, "H4": -0.66}, "work_function_eV": {"clean": 5.33, "with_it": 5.42}, "d_band_centre_of_the_bonded_atoms_when_clean_eV": -1.46, "moment_of_the_cell_μB": {"clean": 41.45, "with_it": 41.02}, "largest_move_of_a_slab_atom_Å": 0.14, "wavenumbers_cm-1": "18i 31 41 104 140 153 256 258 340 486 519 1889", "structure_Å": "Al1 0.00 0.00 2.09; Cl2 2.06 0.86 2.45; Cl3 0.54 -2.33 2.16; H4 -0.93 0.23 3.35; Ni(s) 0.52 -1.35 0.04; Ni(s) -0.72 0.83 -0.02; Ni(s) 1.78 0.83 0.13"}}, "notes": ["No barrier was sought between the gas and its adsorbed state."], "run_times": ["a search for a fragment's poses with the learned potential PET-MAD (68 atoms): 464 s on 16 vCPUs (AMD EPYC).", "a search for a step's saddles with the learned potential PET-MAD (68 atoms): 912 s on 16 vCPUs (AMD EPYC).", "rev-vdW-DF2 search for a saddle and its ends in our DFT code, with the learned potential PET-MAD choosing the steps, 5 runs (68 atoms): 687 to 2,293 s each on 16 vCPUs (AMD EPYC, Intel Xeon).", "rev-vdW-DF2 relaxation of a slab in our DFT code (64 atoms): 78 s on 16 vCPUs (AMD EPYC).", "rev-vdW-DF2 single point on a slab in our DFT code, with a search for lower electronic states, 3 runs (64 to 68 atoms): 145 to 202 s each on 16 vCPUs (AMD EPYC, Intel Xeon).", "r²SCAN+rVV10 single point on a slab in our DFT code, with a search for lower electronic states, 2 runs (64 to 68 atoms): 530 to 550 s each on 16 vCPUs (AMD EPYC, Intel Xeon).", "optB88-vdW single point on a slab in our DFT code, with a search for lower electronic states, 2 runs (64 to 68 atoms): 158 to 221 s each on 16 vCPUs (AMD EPYC, Intel Xeon).", "RPBE single point on a slab in our DFT code, with a search for lower electronic states, 2 runs (64 to 68 atoms): 316 to 764 s each on 16 vCPUs (Intel Xeon).", "searches for saddles and their ends with a learned potential, and not DFT (68 atoms): 16 s on one shared H100.", "rev-vdW-DF2 force constants of an adsorbate by finite differences in our DFT code (68 atoms): 438 s on 16 vCPUs (Intel Xeon)."]}